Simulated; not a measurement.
{"formula": "VOF", "space_group": "P2_1/c", "property": "band gap", "method": {"name": "HSE06, without phonons or spin–orbit coupling", "program": "dft", "known_error": "In our tests on seven magnetic oxides of Ti or V, HSE06's gap was 0.9 to 2.2 eV wider than the measured one."}, "notes": ["The least direct gap is taken within one spin.", "HSE06's band edges were sought on its k-mesh, at points where the ground state's bands lie at or near their edges, and where its own levels pointed to a narrower gap. So a place that symmetry doesn't fix is usually taken from those bands, and is only rough.", "HSE06 can hold up moments and open a false gap in a compound that is really a metal, as many with one d electron or a mixed valence are.", "Coordinates of k are in the reciprocal axes of the conventional cell.", "The remaining notes are on the crystal's structure and ground state.", "r²SCAN+U can choose the wrong magnetic order, or give one to a crystal that really has none."], "caution": "The crystal's structure or ground state is in some doubt; see the notes after the results.", "structure": {"cell": {"a": 5.11, "b": 4.605, "c": 5.588, "beta": 92.47}, "sites": [["V", "4e", 0.2222, 0.0182, 0.3405], ["O", "4e", 0.0806, 0.2214, 0.6184], ["F", "4e", 0.4191, 0.732, 0.1092]], "relaxed_in": "r²SCAN+U (U = 1 eV on V)", "starting_structure": "a calculated one from the Materials Project"}, "values": {"band_gap_eV": 2.42, "gap_type": "indirect", "valence_top_at": "near k = (0.01, 0.34, 0.26)", "conduction_bottom_at": "near k = (0.5, 0.17, −0.17)", "least_direct_gap_eV": 2.51, "least_direct_gap_at": "zone-boundary point k = (0.5, 0, −0.5)", "sizes_of_the_largest_moments_within_atomic_spheres_μB": {"V": 1.5}}, "ground_state": {"method": "r²SCAN+U", "program": "dft", "energy_above_hull_meV_per_atom": 39, "band_gap_eV": 0.81, "magnetic_order": "ferromagnetic", "kind_of_order_is_decided_in_this_method": false}, "notes_on_the_results": {"notes": ["Both edges belong to the majority spin.", "The remaining notes are on the crystal's structure and ground state.", "The crystal lies 39 meV per atom above another structure of this formula, one from our own calculations in space group Pmn2_1.", "The magnetic order is undecided, since the lowest states are too close to rank with confidence.", "The gap depends on the order: in r²SCAN+U and on the same k-points, another state, with opposed spins and no net moment, has a gap that is 0.08 eV wider."]}, "run_times": {"this_property": ["HSE06 single point with band energies, 2 runs (12 atoms, 54 k-points, spin-polarised): 28 s (bands at 10 k-points) and 35 s (bands at 1 k-point) on 16 vCPUs."]}}